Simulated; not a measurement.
{"material": "amorphous Zr₀.₆Ba₀.₄O₁.₁₆N₀.₂₉ on GaN", "family": "amorphous insulators on GaN and silicon carbide", "design": {"channel": "GaN", "host": "Zr", "guest": "Ba", "share": 0.4, "nitrogen": 0.2}, "what": "one periodic stack of amorphous Zr₀.₆Ba₀.₄O₁.₁₆N₀.₂₉ and GaN(0001), with two interfaces", "formula": "Ba17Ga120Zr25H18N134O55", "method": "Quenched from the melt with the learned potential PET-MAD, and partly relaxed in r²SCAN with the channel's inner planes held. The barriers use this stack's line-up, HSE06 edges for the channel, and dielectric-dependent PBE0 edges for the vibrating glass. The channel is two mirrored halves, whose backs are capped with hydrogen and face each other across a gap.", "check_against_measurements": {"summary": "Barriers for holes were compared with 18 photoemission values from three groups, mostly of simple oxides on GaN. A change of insulator within one group's values was 0.63 eV off, against 1.03 eV for predicting no change, but among the metal oxides alone it was hardly better than predicting no change. Barriers for electrons failed the same check (1.6 eV off, no better than no change), and oxynitrides, the interface's own dipole and the other properties are unchecked.", "properties": {"barrier for holes": {"bar": "missed, with an error in a change of 0.63 eV, where 0.5 was allowed and predicting no change gives 1.03", "least_change_taken_as_resolved": "0.65 eV"}}, "failed": {"barrier for electrons": "an error in a change of 1.63 eV, against a bar of 0.50 and 1.60 for predicting no change"}}, "known_limit": "Against 12 measured cases on GaN and SiC, ten of this method's conduction edges were within about 0.8 eV, as often high as low. MgO's was about 3 eV too low, and that of an oxide of Al and Ti 1.5 eV too high. So a change in the barrier for electrons between insulators was no better than predicting none.", "caveats": ["By our own rule, a cell is partly crystallised if its cations' strongest Bragg peak is over half a perfect crystal's. Glassy ones have 0.15 to 0.4 of it, and some lie between.", "The hybrid's gaps of these glasses can miss those of real films by about 2 eV either way. Silica's is 9.9 eV against a measured 8.9 (Afanas'ev and Stesmans, 2000), and MgO's barriers on GaN are 2.3 eV for holes and 0.1 for electrons, against a measured 1.2 and 2.8 (Supardan and colleagues, 2019)."], "against_photoemission": "This very pair wasn't compared. In the check's ZrO₂ on GaN, the insulator's conduction edge over the channel's valence edge is 0.32 eV below one group's measured value, and the barrier for holes is 0.75 eV above one group's measured value. Nitrogen moves the valence edge, and this design may miss by another amount.", "quench_ps": 13.8, "partly_crystallised": false, "strongest_bragg_peak_of_the_cations": 0.341, "barriers_ev": {"electrons": 1.302, "holes": -0.228}, "r2scan_gap_at_one_k_point_ev": 1.61, "largest_force_left_ev_angstrom": 0.339, "structure_from_learned_potential": {"lattice_angstrom": [[9.567, 5.524, 0.0], [-9.567, 5.524, 0.0], [0.0, 0.0, 48.856]], "sites_fractional": [["Ga", 0.9988, 0.5129, 0.5735], ["Ga", 0.1654, 0.8571, 0.5705], ["Ga", 0.0225, 0.0045, 0.5728], ["Ga", 0.1741, 0.3369, 0.5749], ["Ga", 0.3284, 0.6647, 0.5761], ["Ga", 0.313, 0.1471, 0.5727], ["Ga", 0.5047, 0.4976, 0.5779], ["Ga", 0.668, 0.8439, 0.576], ["Ga", 0.4923, 0.9952, 0.5737], ["Ga", 0.6635, 0.3297, 0.5673], ["Ga", 0.8336, 0.6816, 0.576], ["Ga", 0.8451, 0.1738, 0.577], ["N", 0.1668, 0.68, 0.5621], ["N", 0.3402, 0.0034, 0.5573], ["N", 0.169, 0.1777, 0.5581], ["N", 0.3403, 0.5032, 0.5626], ["N", 0.4963, 0.8314, 0.5615], ["N", 0.4916, 0.3242, 0.5627], ["N", 0.6627, 0.6705, 0.563], ["N", 0.8457, 0.0065, 0.5631], ["N", 0.6701, 0.164, 0.5623], ["N", 0.8264, 0.5048, 0.5619], ["N", 0.9921, 0.8303, 0.5577], ["N", 0.0064, 0.3453, 0.5624], ["Ga", 0.168, 0.669, 0.5216], ["Ga", 0.3347, 0.0004, 0.519], ["Ga", 0.1663, 0.1682, 0.5196], ["Ga", 0.3345, 0.5004, 0.5222], ["Ga", 0.4993, 0.8321, 0.5216], ["Ga", 0.4964, 0.3326, 0.5211], ["Ga", 0.6659, 0.6674, 0.5225], ["Ga", 0.8352, 0.0005, 0.5223], ["Ga", 0.6672, 0.1639, 0.5209], ["Ga", 0.8346, 0.5031, 0.5207], ["Ga", 0.9984, 0.8326, 0.5193], ["Ga", 0.0013, 0.3343, 0.5219], ["N", 0.0, 0.5, 0.508], ["N", 0.1667, 0.8333, 0.508], ["N", 0.0, 0.0, 0.508], ["N", 0.1667, 0.3333, 0.508], ["N", 0.3333, 0.6667, 0.508], ["N", 0.3333, 0.1667, 0.508], ["N", 0.5, 0.5, 0.508], ["N", 0.6667, 0.8333, 0.508], ["N", 0.5, 0.0, 0.508], ["N", 0.6667, 0.3333, 0.508], ["N", 0.8333, 0.6667, 0.508], ["N", 0.8333, 0.1667, 0.508], ["Ga", 0.0, 0.5, 0.468], ["Ga", 0.1667, 0.8333, 0.468], ["Ga", 0.0, 0.0, 0.468], ["Ga", 0.1667, 0.3333, 0.468], ["Ga", 0.3333, 0.6667, 0.468], ["Ga", 0.3333, 0.1667, 0.468], ["Ga", 0.5, 0.5, 0.468], ["Ga", 0.6667, 0.8333, 0.468], ["Ga", 0.5, 0.0, 0.468], ["Ga", 0.6667, 0.3333, 0.468], ["Ga", 0.8333, 0.6667, 0.468], ["Ga", 0.8333, 0.1667, 0.468], ["N", 0.1667, 0.6667, 0.4549], ["N", 0.3333, 1.0, 0.4549], ["N", 0.1667, 0.1667, 0.4549], ["N", 0.3333, 0.5, 0.4549], ["N", 0.5, 0.8333, 0.4549], ["N", 0.5, 0.3333, 0.4549], ["N", 0.6667, 0.6667, 0.4549], ["N", 0.8333, 1.0, 0.4549], ["N", 0.6667, 0.1667, 0.4549], ["N", 0.8333, 0.5, 0.4549], ["N", 0.0, 0.8333, 0.4549], ["N", 1.0, 0.3333, 0.4549], ["Ga", 0.1667, 0.6667, 0.4148], ["Ga", 0.3333, 1.0, 0.4148], ["Ga", 0.1667, 0.1667, 0.4148], ["Ga", 0.3333, 0.5, 0.4148], ["Ga", 0.5, 0.8333, 0.4148], ["Ga", 0.5, 0.3333, 0.4148], ["Ga", 0.6667, 0.6667, 0.4148], ["Ga", 0.8333, 1.0, 0.4148], ["Ga", 0.6667, 0.1667, 0.4148], ["Ga", 0.8333, 0.5, 0.4148], ["Ga", 0.0, 0.8333, 0.4148], ["Ga", 1.0, 0.3333, 0.4148], ["N", 0.0, 0.5, 0.4017], ["N", 0.1667, 0.8333, 0.4017], ["N", 0.0, 0.0, 0.4017], ["N", 0.1667, 0.3333, 0.4017], ["N", 0.3333, 0.6667, 0.4017], ["N", 0.3333, 0.1667, 0.4017], ["N", 0.5, 0.5, 0.4017], ["N", 0.6667, 0.8333, 0.4017], ["N", 0.5, 0.0, 0.4017], ["N", 0.6667, 0.3333, 0.4017], ["N", 0.8333, 0.6667, 0.4017], ["N", 0.8333, 0.1667, 0.4017], ["Ga", 0.0, 0.5, 0.3617], ["Ga", 0.1667, 0.8333, 0.3617], ["Ga", 0.0, 0.0, 0.3617], ["Ga", 0.1667, 0.3333, 0.3617], ["Ga", 0.3333, 0.6667, 0.3617], ["Ga", 0.3333, 0.1667, 0.3617], ["Ga", 0.5, 0.5, 0.3617], ["Ga", 0.6667, 0.8333, 0.3617], ["Ga", 0.5, 0.0, 0.3617], ["Ga", 0.6667, 0.3333, 0.3617], ["Ga", 0.8333, 0.6667, 0.3617], ["Ga", 0.8333, 0.1667, 0.3617], ["N", 0.1667, 0.6667, 0.3486], ["N", 0.3333, 1.0, 0.3486], ["N", 0.1667, 0.1667, 0.3486], ["N", 0.3333, 0.5, 0.3486], ["N", 0.5, 0.8333, 0.3486], ["N", 0.5, 0.3333, 0.3486], ["N", 0.6667, 0.6667, 0.3486], ["N", 0.8333, 1.0, 0.3486], ["N", 0.6667, 0.1667, 0.3486], ["N", 0.8333, 0.5, 0.3486], ["N", 0.0, 0.8333, 0.3486], ["N", 1.0, 0.3333, 0.3486], ["H", 0.3333, 1.0, 0.3277], ["H", 0.1667, 0.1667, 0.3277], ["H", 0.3333, 0.5, 0.3277], ["H", 0.5, 0.8333, 0.3277], ["H", 0.6667, 0.6667, 0.3277], ["H", 0.6667, 0.1667, 0.3277], ["H", 0.8333, 0.5, 0.3277], ["H", 0.0, 0.8333, 0.3277], ["H", 1.0, 0.3333, 0.3277], ["Ga", 0.0003, 0.4992, 1.0], ["Ga", 0.168, 0.8341, 0.9999], ["Ga", 0.0022, 0.0021, 0.9998], ["Ga", 0.1696, 0.34, 0.9999], ["Ga", 0.3312, 0.6645, 0.0004], ["Ga", 0.3355, 0.1656, 0.0018], ["Ga", 0.4984, 0.4969, 0.9986], ["Ga", 0.6665, 0.8339, 0.998], ["Ga", 0.5008, 0.0018, 0.0103], ["Ga", 0.6648, 0.3349, 0.9973], ["Ga", 0.8323, 0.6692, 0.0005], ["Ga", 0.8349, 0.1684, 0.999], ["N", 0.1665, 0.6669, 0.0133], ["N", 0.3316, 0.9983, 0.015], ["N", 0.1698, 0.1708, 0.0128], ["N", 0.336, 0.5018, 0.0136], ["N", 0.4999, 0.8328, 0.0133], ["N", 0.5015, 0.3331, 0.0132], ["N", 0.6638, 0.666, 0.0127], ["N", 0.8322, 0.0006, 0.0125], ["N", 0.669, 0.1708, 0.0125], ["N", 0.8312, 0.4987, 0.0119], ["N", 0.0016, 0.8354, 0.0136], ["N", 0.999, 0.3336, 0.0134], ["Ga", 0.1665, 0.6666, 0.0531], ["Ga", 0.3302, 0.9994, 0.055], ["Ga", 0.1665, 0.1674, 0.053], ["Ga", 0.3339, 0.4996, 0.0532], ["Ga", 0.5003, 0.83, 0.0541], ["Ga", 0.501, 0.3343, 0.053], ["Ga", 0.6661, 0.6663, 0.0527], ["Ga", 0.8331, 0.9998, 0.0526], ["Ga", 0.6708, 0.171, 0.0539], ["Ga", 0.8332, 0.5, 0.0525], ["Ga", 0.9999, 0.8336, 0.0532], ["Ga", 0.0004, 0.3337, 0.0531], ["N", 0.0, 0.5, 0.0663], ["N", 0.1667, 0.8333, 0.0663], ["N", 0.0, 0.0, 0.0663], ["N", 0.1667, 0.3333, 0.0663], ["N", 0.3333, 0.6667, 0.0663], ["N", 0.3333, 0.1667, 0.0663], ["N", 0.5, 0.5, 0.0663], ["N", 0.6667, 0.8333, 0.0663], ["N", 0.5, 0.0, 0.0663], ["N", 0.6667, 0.3333, 0.0663], ["N", 0.8333, 0.6667, 0.0663], ["N", 0.8333, 0.1667, 0.0663], ["Ga", 0.0, 0.5, 0.1063], ["Ga", 0.1667, 0.8333, 0.1063], ["Ga", 0.0, 0.0, 0.1063], ["Ga", 0.1667, 0.3333, 0.1063], ["Ga", 0.3333, 0.6667, 0.1063], ["Ga", 0.3333, 0.1667, 0.1063], ["Ga", 0.5, 0.5, 0.1063], ["Ga", 0.6667, 0.8333, 0.1063], ["Ga", 0.5, 0.0, 0.1063], ["Ga", 0.6667, 0.3333, 0.1063], ["Ga", 0.8333, 0.6667, 0.1063], ["Ga", 0.8333, 0.1667, 0.1063], ["N", 0.1667, 0.6667, 0.1194], ["N", 0.3333, 1.0, 0.1194], ["N", 0.1667, 0.1667, 0.1194], ["N", 0.3333, 0.5, 0.1194], ["N", 0.5, 0.8333, 0.1194], ["N", 0.5, 0.3333, 0.1194], ["N", 0.6667, 0.6667, 0.1194], ["N", 0.8333, 1.0, 0.1194], ["N", 0.6667, 0.1667, 0.1194], ["N", 0.8333, 0.5, 0.1194], ["N", 0.0, 0.8333, 0.1194], ["N", 1.0, 0.3333, 0.1194], ["Ga", 0.1667, 0.6667, 0.1595], ["Ga", 0.3333, 1.0, 0.1595], ["Ga", 0.1667, 0.1667, 0.1595], ["Ga", 0.3333, 0.5, 0.1595], ["Ga", 0.5, 0.8333, 0.1595], ["Ga", 0.5, 0.3333, 0.1595], ["Ga", 0.6667, 0.6667, 0.1595], ["Ga", 0.8333, 1.0, 0.1595], ["Ga", 0.6667, 0.1667, 0.1595], ["Ga", 0.8333, 0.5, 0.1595], ["Ga", 0.0, 0.8333, 0.1595], ["Ga", 1.0, 0.3333, 0.1595], ["N", 0.0, 0.5, 0.1726], ["N", 0.1667, 0.8333, 0.1726], ["N", 0.0, 0.0, 0.1726], ["N", 0.1667, 0.3333, 0.1726], ["N", 0.3333, 0.6667, 0.1726], ["N", 0.3333, 0.1667, 0.1726], ["N", 0.5, 0.5, 0.1726], ["N", 0.6667, 0.8333, 0.1726], ["N", 0.5, 0.0, 0.1726], ["N", 0.6667, 0.3333, 0.1726], ["N", 0.8333, 0.6667, 0.1726], ["N", 0.8333, 0.1667, 0.1726], ["Ga", 0.0, 0.5, 0.2126], ["Ga", 0.1667, 0.8333, 0.2126], ["Ga", 0.0, 0.0, 0.2126], ["Ga", 0.1667, 0.3333, 0.2126], ["Ga", 0.3333, 0.6667, 0.2126], ["Ga", 0.3333, 0.1667, 0.2126], ["Ga", 0.5, 0.5, 0.2126], ["Ga", 0.6667, 0.8333, 0.2126], ["Ga", 0.5, 0.0, 0.2126], ["Ga", 0.6667, 0.3333, 0.2126], ["Ga", 0.8333, 0.6667, 0.2126], ["Ga", 0.8333, 0.1667, 0.2126], ["N", 0.1667, 0.6667, 0.2257], ["N", 0.3333, 1.0, 0.2257], ["N", 0.1667, 0.1667, 0.2257], ["N", 0.3333, 0.5, 0.2257], ["N", 0.5, 0.8333, 0.2257], ["N", 0.5, 0.3333, 0.2257], ["N", 0.6667, 0.6667, 0.2257], ["N", 0.8333, 1.0, 0.2257], ["N", 0.6667, 0.1667, 0.2257], ["N", 0.8333, 0.5, 0.2257], ["N", 0.0, 0.8333, 0.2257], ["N", 1.0, 0.3333, 0.2257], ["H", 0.3333, 1.0, 0.2466], ["H", 0.1667, 0.1667, 0.2466], ["H", 0.3333, 0.5, 0.2466], ["H", 0.5, 0.8333, 0.2466], ["H", 0.6667, 0.6667, 0.2466], ["H", 0.6667, 0.1667, 0.2466], ["H", 0.8333, 0.5, 0.2466], ["H", 0.0, 0.8333, 0.2466], ["H", 1.0, 0.3333, 0.2466], ["Zr", 0.0026, 0.1884, 0.9418], ["Zr", 0.6956, 0.8413, 0.8246], ["O", 0.627, 0.2446, 0.6465], ["O", 0.5309, 0.474, 0.6149], ["Zr", 0.507, 0.6445, 0.9404], ["O", 0.2916, 0.6342, 0.6131], ["O", 0.7414, 0.0726, 0.727], ["O", 0.5142, 0.8437, 0.8259], ["Zr", 0.1784, 0.53, 0.9336], ["Zr", 0.0294, 0.5207, 0.7709], ["Zr", 0.4376, 0.0855, 0.8773], ["O", 0.2829, 0.1257, 0.8538], ["Zr", 0.414, 0.213, 0.7295], ["Ba", 0.1484, 0.6022, 0.7038], ["Ba", 0.6731, 0.5133, 0.763], ["N", 0.8649, 0.9928, 0.8462], ["N", 0.405, 0.9028, 0.7747], ["O", 0.3395, 0.574, 0.8491], ["Zr", 0.0371, 0.3815, 0.6269], ["O", 0.3078, 0.171, 0.6909], ["O", 0.658, 0.6298, 0.7132], ["O", 0.8427, 0.1863, 0.961], ["O", 0.7852, 0.003, 0.7949], ["O", 0.2172, 0.9463, 0.8055], ["Ba", 0.8176, 0.8939, 0.7274], ["O", 0.0049, 0.8425, 0.9185], ["O", 0.8299, 0.5796, 0.8739], ["O", 0.2962, 0.9881, 0.907], ["O", 0.8614, 0.7286, 0.6123], ["N", 0.3664, 0.6379, 0.9092], ["Zr", 0.4667, 0.3038, 0.9397], ["O", 0.5097, 0.36, 0.8082], ["Ba", 0.9116, 0.975, 0.6354], ["O", 0.404, 0.3904, 0.7353], ["O", 0.0111, 0.5187, 0.9618], ["O", 0.2797, 0.5603, 0.7467], ["O", 0.333, 0.9974, 0.7257], ["N", 0.6309, 0.7908, 0.87], ["O", 0.2535, 0.2157, 0.9244], ["Ba", 0.1441, 0.2668, 0.7536], ["O", 0.1672, 0.313, 0.613], ["Zr", 0.9556, 0.1462, 0.8175], ["Ba", 0.4586, 0.9342, 0.9416], ["Ba", 0.7501, 0.3845, 0.8361], ["N", 0.2053, 0.6334, 0.8001], ["N", 0.4778, 0.4704, 0.9597], ["O", 0.0364, 0.3423, 0.7892], ["Zr", 0.3778, 0.9126, 0.8183], ["N", 0.5713, 0.0089, 0.8874], ["O", 0.3575, 0.135, 0.9643], ["Zr", 0.8325, 0.8565, 0.9386], ["Zr", 0.1606, 0.4632, 0.8243], ["O", 0.8446, 0.4644, 0.7877], ["O", 0.0203, 0.4138, 0.665], ["Ba", 0.1969, 0.7905, 0.63], ["N", 0.1704, 0.0049, 0.5995], ["O", 0.9795, 0.9494, 0.6823], ["O", 0.5075, 0.4582, 0.865], ["Ba", 0.0715, 0.8281, 0.8679], ["Zr", 0.3927, 0.7079, 0.7753], ["Ba", 0.8066, 0.3489, 0.9192], ["Zr", 0.225, 0.9183, 0.7629], ["O", 0.0803, 0.6176, 0.913], ["N", 0.9859, 0.3154, 0.8436], ["O", 0.3376, 0.1536, 0.7685], ["O", 0.1559, 0.3645, 0.9627], ["N", 0.8551, 0.1994, 0.6158], ["Zr", 0.4658, 0.5885, 0.7206], ["Zr", 0.0147, 0.6934, 0.9438], ["N", 0.0119, 0.0175, 0.9611], ["O", 0.679, 0.6706, 0.9171], ["O", 0.9748, 0.413, 0.7359], ["O", 0.5241, 0.647, 0.7943], ["O", 0.8464, 0.6879, 0.9626], ["Zr", 0.7559, 0.9979, 0.8804], ["O", 0.4606, 0.9996, 0.611], ["O", 0.7025, 0.6595, 0.8317], ["O", 0.0949, 0.7143, 0.752], ["Ba", 0.2283, 0.3134, 0.8788], ["N", 0.6519, 0.8265, 0.9593], ["Zr", 0.6494, 0.0847, 0.6316], ["O", 0.656, 0.995, 0.6647], ["Ba", 0.3798, 0.2223, 0.6383], ["O", 0.3109, 0.8492, 0.8587], ["O", 0.6419, 0.3195, 0.9593], ["O", 0.0561, 0.3465, 0.9135], ["Ba", 0.4995, 0.6716, 0.6401], ["O", 0.6625, 0.8885, 0.6121], ["Ba", 0.6826, 0.1426, 0.7701], ["Zr", 0.4281, 0.7544, 0.8726], ["O", 0.2735, 0.3563, 0.8186], ["O", 0.0882, 0.9703, 0.7376], ["Ba", 0.7965, 0.2686, 0.6975], ["O", 0.3402, 0.6649, 0.9625], ["N", 0.874, 0.0249, 0.9136], ["O", 0.1819, 0.8288, 0.6791], ["O", 0.5421, 0.7657, 0.7422], ["Ba", 0.7749, 0.5153, 0.6398], ["Zr", 0.1788, 0.015, 0.9381], ["Zr", 0.4798, 0.5055, 0.8253], ["O", 0.1028, 0.1159, 0.8009], ["Ba", 0.4954, 0.9161, 0.7067], ["O", 0.5378, 0.2648, 0.9026], ["Zr", 0.6795, 0.6243, 0.8766], ["Zr", 0.3015, 0.1688, 0.813], ["N", 0.1825, 0.8488, 0.9611], ["Zr", 0.1517, 0.9704, 0.6986], ["O", 0.9869, 0.5229, 0.6115], ["O", 0.4942, 0.1096, 0.8312], ["O", 0.6125, 0.2853, 0.732], ["O", 0.3955, 0.6415, 0.6883]]}, "structure_after_r2scan": {"lattice_angstrom": [[9.567, 5.524, 0.0], [-9.567, 5.524, 0.0], [0.0, 0.0, 48.856]], "sites_fractional": [["Ga", 0.9987, 0.5095, 0.5743], ["Ga", 0.165, 0.8564, 0.5712], ["Ga", 0.0215, 0.0036, 0.5734], ["Ga", 0.1738, 0.3365, 0.575], ["Ga", 0.3304, 0.6664, 0.5766], ["Ga", 0.3121, 0.1464, 0.5731], ["Ga", 0.5038, 0.4964, 0.5787], ["Ga", 0.6667, 0.8411, 0.5766], ["Ga", 0.4914, 0.9948, 0.5738], ["Ga", 0.6627, 0.329, 0.5681], ["Ga", 0.8336, 0.6787, 0.5765], ["Ga", 0.843, 0.1701, 0.5773], ["N", 0.1661, 0.6785, 0.5626], ["N", 0.3388, 0.0025, 0.5574], ["N", 0.1681, 0.1764, 0.5584], ["N", 0.3398, 0.5034, 0.5628], ["N", 0.4974, 0.8322, 0.5616], ["N", 0.4909, 0.3236, 0.5629], ["N", 0.6628, 0.6687, 0.5633], ["N", 0.8439, 0.0036, 0.5633], ["N", 0.6692, 0.1633, 0.5624], ["N", 0.8272, 0.5031, 0.5622], ["N", 0.9918, 0.8298, 0.558], ["N", 0.0049, 0.3423, 0.5625], ["Ga", 0.1679, 0.669, 0.522], ["Ga", 0.3345, 0.0004, 0.5191], ["Ga", 0.1662, 0.1681, 0.5199], ["Ga", 0.3347, 0.5005, 0.5225], ["Ga", 0.4994, 0.8322, 0.5218], ["Ga", 0.4962, 0.3324, 0.5214], ["Ga", 0.6659, 0.6673, 0.5228], ["Ga", 0.8352, 0.0, 0.5226], ["Ga", 0.6672, 0.164, 0.5212], ["Ga", 0.8345, 0.5029, 0.5211], ["Ga", 0.9983, 0.8326, 0.5196], ["Ga", 0.0011, 0.334, 0.5221], ["N", 0.0, 0.5, 0.508], ["N", 0.1667, 0.8333, 0.508], ["N", 0.0, 0.0, 0.508], ["N", 0.1667, 0.3333, 0.508], ["N", 0.3333, 0.6667, 0.508], ["N", 0.3333, 0.1667, 0.508], ["N", 0.5, 0.5, 0.508], ["N", 0.6667, 0.8333, 0.508], ["N", 0.5, 0.0, 0.508], ["N", 0.6667, 0.3333, 0.508], ["N", 0.8333, 0.6667, 0.508], ["N", 0.8333, 0.1667, 0.508], ["Ga", 0.0, 0.5, 0.468], ["Ga", 0.1667, 0.8333, 0.468], ["Ga", 0.0, 0.0, 0.468], ["Ga", 0.1667, 0.3333, 0.468], ["Ga", 0.3333, 0.6667, 0.468], ["Ga", 0.3333, 0.1667, 0.468], ["Ga", 0.5, 0.5, 0.468], ["Ga", 0.6667, 0.8333, 0.468], ["Ga", 0.5, 0.0, 0.468], ["Ga", 0.6667, 0.3333, 0.468], ["Ga", 0.8333, 0.6667, 0.468], ["Ga", 0.8333, 0.1667, 0.468], ["N", 0.1667, 0.6667, 0.4549], ["N", 0.3333, 1.0, 0.4549], ["N", 0.1667, 0.1667, 0.4549], ["N", 0.3333, 0.5, 0.4549], ["N", 0.5, 0.8333, 0.4549], ["N", 0.5, 0.3333, 0.4549], ["N", 0.6667, 0.6667, 0.4549], ["N", 0.8333, 1.0, 0.4549], ["N", 0.6667, 0.1667, 0.4549], ["N", 0.8333, 0.5, 0.4549], ["N", 0.0, 0.8333, 0.4549], ["N", 1.0, 0.3333, 0.4549], ["Ga", 0.1667, 0.6667, 0.4148], ["Ga", 0.3333, 1.0, 0.4148], ["Ga", 0.1667, 0.1667, 0.4148], ["Ga", 0.3333, 0.5, 0.4148], ["Ga", 0.5, 0.8333, 0.4148], ["Ga", 0.5, 0.3333, 0.4148], ["Ga", 0.6667, 0.6667, 0.4148], ["Ga", 0.8333, 1.0, 0.4148], ["Ga", 0.6667, 0.1667, 0.4148], ["Ga", 0.8333, 0.5, 0.4148], ["Ga", 0.0, 0.8333, 0.4148], ["Ga", 1.0, 0.3333, 0.4148], ["N", 0.0, 0.5, 0.4017], ["N", 0.1667, 0.8333, 0.4017], ["N", 0.0, 0.0, 0.4017], ["N", 0.1667, 0.3333, 0.4017], ["N", 0.3333, 0.6667, 0.4017], ["N", 0.3333, 0.1667, 0.4017], ["N", 0.5, 0.5, 0.4017], ["N", 0.6667, 0.8333, 0.4017], ["N", 0.5, 0.0, 0.4017], ["N", 0.6667, 0.3333, 0.4017], ["N", 0.8333, 0.6667, 0.4017], ["N", 0.8333, 0.1667, 0.4017], ["Ga", 0.0, 0.5, 0.3617], ["Ga", 0.1667, 0.8333, 0.3617], ["Ga", 0.0, 0.0, 0.3617], ["Ga", 0.1667, 0.3333, 0.3617], ["Ga", 0.3333, 0.6667, 0.3617], ["Ga", 0.3333, 0.1667, 0.3617], ["Ga", 0.5, 0.5, 0.3617], ["Ga", 0.6667, 0.8333, 0.3617], ["Ga", 0.5, 0.0, 0.3617], ["Ga", 0.6667, 0.3333, 0.3617], ["Ga", 0.8333, 0.6667, 0.3617], ["Ga", 0.8333, 0.1667, 0.3617], ["N", 0.1667, 0.6667, 0.3486], ["N", 0.3333, 1.0, 0.3486], ["N", 0.1667, 0.1667, 0.3486], ["N", 0.3333, 0.5, 0.3486], ["N", 0.5, 0.8333, 0.3486], ["N", 0.5, 0.3333, 0.3486], ["N", 0.6667, 0.6667, 0.3486], ["N", 0.8333, 1.0, 0.3486], ["N", 0.6667, 0.1667, 0.3486], ["N", 0.8333, 0.5, 0.3486], ["N", 0.0, 0.8333, 0.3486], ["N", 1.0, 0.3333, 0.3486], ["H", 0.3333, 1.0, 0.3277], ["H", 0.1667, 0.1667, 0.3277], ["H", 0.3333, 0.5, 0.3277], ["H", 0.5, 0.8333, 0.3277], ["H", 0.6667, 0.6667, 0.3277], ["H", 0.6667, 0.1667, 0.3277], ["H", 0.8333, 0.5, 0.3277], ["H", 0.0, 0.8333, 0.3277], ["H", 1.0, 0.3333, 0.3277], ["Ga", 0.0011, 0.4979, 0.9997], ["Ga", 0.1671, 0.8307, 0.9995], ["Ga", 0.002, 0.9994, 0.9987], ["Ga", 0.1702, 0.3389, 0.9998], ["Ga", 0.3322, 0.6632, 0.9998], ["Ga", 0.3356, 0.1635, 0.0015], ["Ga", 0.4988, 0.495, 0.9982], ["Ga", 0.669, 0.8334, 0.9972], ["Ga", 0.5002, 0.0007, 0.0098], ["Ga", 0.6652, 0.3327, 0.9968], ["Ga", 0.8325, 0.6682, 0.9996], ["Ga", 0.8368, 0.1667, 0.9985], ["N", 0.1676, 0.6647, 0.0134], ["N", 0.3308, 0.9961, 0.0151], ["N", 0.1698, 0.169, 0.0124], ["N", 0.3369, 0.5008, 0.0135], ["N", 0.5011, 0.8324, 0.0129], ["N", 0.502, 0.3312, 0.013], ["N", 0.6646, 0.665, 0.0124], ["N", 0.8336, 0.9993, 0.0124], ["N", 0.67, 0.1691, 0.0123], ["N", 0.8316, 0.4977, 0.0116], ["N", 0.0013, 0.8335, 0.0133], ["N", 0.9996, 0.3324, 0.0134], ["Ga", 0.1666, 0.6663, 0.0529], ["Ga", 0.33, 0.9991, 0.0547], ["Ga", 0.1663, 0.1671, 0.0526], ["Ga", 0.334, 0.4995, 0.0529], ["Ga", 0.5004, 0.8299, 0.0536], ["Ga", 0.501, 0.3342, 0.0527], ["Ga", 0.6663, 0.6661, 0.0522], ["Ga", 0.8334, 0.9996, 0.0522], ["Ga", 0.6709, 0.171, 0.0535], ["Ga", 0.8331, 0.5001, 0.0521], ["Ga", 0.9997, 0.8335, 0.0528], ["Ga", 0.0003, 0.3336, 0.0529], ["N", 0.0, 0.5, 0.0663], ["N", 0.1667, 0.8333, 0.0663], ["N", 0.0, 0.0, 0.0663], ["N", 0.1667, 0.3333, 0.0663], ["N", 0.3333, 0.6667, 0.0663], ["N", 0.3333, 0.1667, 0.0663], ["N", 0.5, 0.5, 0.0663], ["N", 0.6667, 0.8333, 0.0663], ["N", 0.5, 0.0, 0.0663], ["N", 0.6667, 0.3333, 0.0663], ["N", 0.8333, 0.6667, 0.0663], ["N", 0.8333, 0.1667, 0.0663], ["Ga", 0.0, 0.5, 0.1063], ["Ga", 0.1667, 0.8333, 0.1063], ["Ga", 0.0, 0.0, 0.1063], ["Ga", 0.1667, 0.3333, 0.1063], ["Ga", 0.3333, 0.6667, 0.1063], ["Ga", 0.3333, 0.1667, 0.1063], ["Ga", 0.5, 0.5, 0.1063], ["Ga", 0.6667, 0.8333, 0.1063], ["Ga", 0.5, 0.0, 0.1063], ["Ga", 0.6667, 0.3333, 0.1063], ["Ga", 0.8333, 0.6667, 0.1063], ["Ga", 0.8333, 0.1667, 0.1063], ["N", 0.1667, 0.6667, 0.1194], ["N", 0.3333, 1.0, 0.1194], ["N", 0.1667, 0.1667, 0.1194], ["N", 0.3333, 0.5, 0.1194], ["N", 0.5, 0.8333, 0.1194], ["N", 0.5, 0.3333, 0.1194], ["N", 0.6667, 0.6667, 0.1194], ["N", 0.8333, 1.0, 0.1194], ["N", 0.6667, 0.1667, 0.1194], ["N", 0.8333, 0.5, 0.1194], ["N", 0.0, 0.8333, 0.1194], ["N", 1.0, 0.3333, 0.1194], ["Ga", 0.1667, 0.6667, 0.1595], ["Ga", 0.3333, 1.0, 0.1595], ["Ga", 0.1667, 0.1667, 0.1595], ["Ga", 0.3333, 0.5, 0.1595], ["Ga", 0.5, 0.8333, 0.1595], ["Ga", 0.5, 0.3333, 0.1595], ["Ga", 0.6667, 0.6667, 0.1595], ["Ga", 0.8333, 1.0, 0.1595], ["Ga", 0.6667, 0.1667, 0.1595], ["Ga", 0.8333, 0.5, 0.1595], ["Ga", 0.0, 0.8333, 0.1595], ["Ga", 1.0, 0.3333, 0.1595], ["N", 0.0, 0.5, 0.1726], ["N", 0.1667, 0.8333, 0.1726], ["N", 0.0, 0.0, 0.1726], ["N", 0.1667, 0.3333, 0.1726], ["N", 0.3333, 0.6667, 0.1726], ["N", 0.3333, 0.1667, 0.1726], ["N", 0.5, 0.5, 0.1726], ["N", 0.6667, 0.8333, 0.1726], ["N", 0.5, 0.0, 0.1726], ["N", 0.6667, 0.3333, 0.1726], ["N", 0.8333, 0.6667, 0.1726], ["N", 0.8333, 0.1667, 0.1726], ["Ga", 0.0, 0.5, 0.2126], ["Ga", 0.1667, 0.8333, 0.2126], ["Ga", 0.0, 0.0, 0.2126], ["Ga", 0.1667, 0.3333, 0.2126], ["Ga", 0.3333, 0.6667, 0.2126], ["Ga", 0.3333, 0.1667, 0.2126], ["Ga", 0.5, 0.5, 0.2126], ["Ga", 0.6667, 0.8333, 0.2126], ["Ga", 0.5, 0.0, 0.2126], ["Ga", 0.6667, 0.3333, 0.2126], ["Ga", 0.8333, 0.6667, 0.2126], ["Ga", 0.8333, 0.1667, 0.2126], ["N", 0.1667, 0.6667, 0.2257], ["N", 0.3333, 1.0, 0.2257], ["N", 0.1667, 0.1667, 0.2257], ["N", 0.3333, 0.5, 0.2257], ["N", 0.5, 0.8333, 0.2257], ["N", 0.5, 0.3333, 0.2257], ["N", 0.6667, 0.6667, 0.2257], ["N", 0.8333, 1.0, 0.2257], ["N", 0.6667, 0.1667, 0.2257], ["N", 0.8333, 0.5, 0.2257], ["N", 0.0, 0.8333, 0.2257], ["N", 1.0, 0.3333, 0.2257], ["H", 0.3333, 1.0, 0.2466], ["H", 0.1667, 0.1667, 0.2466], ["H", 0.3333, 0.5, 0.2466], ["H", 0.5, 0.8333, 0.2466], ["H", 0.6667, 0.6667, 0.2466], ["H", 0.6667, 0.1667, 0.2466], ["H", 0.8333, 0.5, 0.2466], ["H", 0.0, 0.8333, 0.2466], ["H", 1.0, 0.3333, 0.2466], ["Zr", 0.0104, 0.1866, 0.9411], ["Zr", 0.6749, 0.8004, 0.8248], ["O", 0.6296, 0.2401, 0.646], ["O", 0.5292, 0.4711, 0.6155], ["Zr", 0.5104, 0.6408, 0.9399], ["O", 0.3022, 0.6459, 0.6136], ["O", 0.7429, 0.0432, 0.7304], ["O", 0.4705, 0.7736, 0.8212], ["Zr", 0.1797, 0.5262, 0.9328], ["Zr", 0.0059, 0.4764, 0.7722], ["Zr", 0.4478, 0.081, 0.8772], ["O", 0.2847, 0.0964, 0.8525], ["Zr", 0.3811, 0.1575, 0.7275], ["Ba", 0.136, 0.5768, 0.7059], ["Ba", 0.6276, 0.4469, 0.7647], ["N", 0.8671, 0.9349, 0.8438], ["N", 0.381, 0.8613, 0.7756], ["O", 0.3015, 0.5207, 0.8502], ["Zr", 0.028, 0.3642, 0.628], ["O", 0.2752, 0.1093, 0.6881], ["O", 0.6361, 0.5901, 0.7217], ["O", 0.8482, 0.1797, 0.9608], ["O", 0.7609, 0.9582, 0.7945], ["O", 0.2037, 0.9081, 0.8075], ["Ba", 0.7954, 0.851, 0.7373], ["O", 0.0104, 0.8388, 0.9175], ["O", 0.8196, 0.5631, 0.8743], ["O", 0.313, 0.9859, 0.9085], ["O", 0.8663, 0.7202, 0.6129], ["N", 0.3678, 0.6276, 0.9092], ["Zr", 0.4659, 0.2978, 0.9397], ["O", 0.4842, 0.3208, 0.8107], ["Ba", 0.9041, 0.9577, 0.637], ["O", 0.3697, 0.3357, 0.7312], ["O", 0.0139, 0.5173, 0.9619], ["O", 0.2594, 0.5138, 0.7491], ["O", 0.295, 0.9369, 0.7244], ["N", 0.6186, 0.7904, 0.8671], ["O", 0.2474, 0.2067, 0.9263], ["Ba", 0.1055, 0.2286, 0.7491], ["O", 0.1683, 0.3137, 0.613], ["Zr", 0.9407, 0.0874, 0.8151], ["Ba", 0.4755, 0.9349, 0.9403], ["Ba", 0.7288, 0.3532, 0.8375], ["N", 0.1692, 0.5706, 0.8023], ["N", 0.4808, 0.4675, 0.9596], ["O", 0.0042, 0.288, 0.7906], ["Zr", 0.3768, 0.8944, 0.8185], ["N", 0.6271, 0.0736, 0.8859], ["O", 0.3577, 0.1285, 0.9648], ["Zr", 0.8357, 0.8574, 0.936], ["Zr", 0.1185, 0.4, 0.8258], ["O", 0.817, 0.411, 0.7881], ["O", 0.0129, 0.3862, 0.6665], ["Ba", 0.1866, 0.7803, 0.6306], ["N", 0.1693, 0.0034, 0.6], ["O", 0.9427, 0.9201, 0.6854], ["O", 0.495, 0.4501, 0.8676], ["Ba", 0.073, 0.8072, 0.8669], ["Zr", 0.3687, 0.666, 0.779], ["Ba", 0.7963, 0.3274, 0.9158], ["Zr", 0.2031, 0.8755, 0.7639], ["O", 0.0824, 0.6133, 0.912], ["N", 0.9425, 0.2312, 0.8466], ["O", 0.3355, 0.1134, 0.7684], ["O", 0.1571, 0.3615, 0.9629], ["N", 0.8494, 0.1848, 0.6162], ["Zr", 0.4407, 0.5498, 0.7242], ["Zr", 0.0104, 0.6835, 0.9427], ["N", 0.0106, 0.0105, 0.9601], ["O", 0.6801, 0.6739, 0.9155], ["O", 0.9635, 0.3736, 0.7363], ["O", 0.4932, 0.5825, 0.7929], ["O", 0.8462, 0.6857, 0.9618], ["Zr", 0.7862, 0.0244, 0.8748], ["O", 0.4581, 0.9988, 0.611], ["O", 0.6759, 0.6197, 0.8311], ["O", 0.071, 0.6708, 0.7546], ["Ba", 0.2108, 0.2695, 0.8791], ["N", 0.6579, 0.8264, 0.9586], ["Zr", 0.6424, 0.0734, 0.632], ["O", 0.6346, 0.9816, 0.6659], ["Ba", 0.3797, 0.2124, 0.6392], ["O", 0.3316, 0.8438, 0.8612], ["O", 0.6404, 0.311, 0.9591], ["O", 0.0633, 0.3441, 0.9128], ["Ba", 0.4941, 0.6629, 0.6421], ["O", 0.6594, 0.8792, 0.613], ["Ba", 0.6735, 0.1198, 0.7724], ["Zr", 0.4065, 0.7086, 0.8697], ["O", 0.2409, 0.3025, 0.8216], ["O", 0.0696, 0.935, 0.7389], ["Ba", 0.7863, 0.231, 0.6981], ["O", 0.3458, 0.6628, 0.9622], ["N", 0.8845, 0.0289, 0.9103], ["O", 0.0999, 0.7585, 0.6779], ["O", 0.5144, 0.7295, 0.7458], ["Ba", 0.7822, 0.5114, 0.6421], ["Zr", 0.1824, 0.0043, 0.9379], ["Zr", 0.4489, 0.4642, 0.8269], ["O", 0.091, 0.0739, 0.7948], ["Ba", 0.4948, 0.8924, 0.7121], ["O", 0.5289, 0.2635, 0.9023], ["Zr", 0.6751, 0.6164, 0.8753], ["Zr", 0.283, 0.1323, 0.8109], ["N", 0.1792, 0.8386, 0.9611], ["Zr", 0.1093, 0.9193, 0.6989], ["O", 0.9872, 0.5119, 0.6124], ["O", 0.5071, 0.088, 0.8283], ["O", 0.578, 0.2204, 0.7283], ["O", 0.3891, 0.617, 0.6912]]}, "definitions": "The barrier for holes is the channel's valence edge less the insulator's, and that for electrons is the insulator's conduction edge less the channel's. By our own rule, the glass's valence edge passes over one filled level for every 20 anions, which in oxides usually puts it 0.2 to 0.7 eV under the highest, and with nitrogen can put it further. Its conduction edge passes over up to as many empty levels that are spread over fewer than ten atoms.", "run_times": ["r²SCAN and HSE06 on the channel's crystal (4 atoms): 11 s on 16 vCPUs (Intel Xeon).", "melt, quench and vibrations of the glass with PET-MAD, 6 runs (98 atoms): 1,295 to 1,901 s each on 4 vCPUs (AMD EPYC).", "r²SCAN relaxation of the glass in the DFT code, 6 runs (98 atoms): 271 to 665 s each on 16 vCPUs (Intel Xeon).", "levels of the glass in the DFT code, once with HSE06 and twice with dielectric-dependent PBE0, 6 runs (98 atoms): 406 to 745 s each on 16 vCPUs (Intel Xeon).", "melt and quench of the insulator on the channel with PET-MAD, 10 runs (279 atoms): 541 to 3,741 s each on 16 vCPUs (AMD EPYC, Intel Xeon).", "r²SCAN relaxation of the stack in the DFT code, 10 runs (369 atoms): 505 to 1,598 s each on 16 vCPUs (Intel Xeon)."]}